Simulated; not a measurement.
{"formula": "CaLaAg4", "space_group": "F-43m", "property": "Bader charges", "method": {"name": "r²SCAN, with Bader's analysis of the density", "program": "our DFT code", "known_error": "In our tests on over 100 crystals, our DFT code's and VASP's mean charges of an element differed by 0.01 e in the median, and by about 0.3 e at most, in perchlorates, where our DFT code's match a calculation with all the electrons."}, "notes": ["A Bader charge is not an oxidation state: in a salt it's usually smaller, and in an alloy it also counts how the atoms share the space.", "Our own script averages the atoms' charges, and gives any maximum of the density on a bond between two like atoms of a non-metal or metalloid to those atoms.", "Electrons between the atoms, as in an electride, count as an atom's unless the density has a maximum there."], "structure": {"cell": {"a": 8.171}, "sites": [["Ca", "4a", 0, 0, 0], ["La", "4c", 0.25, 0.25, 0.25], ["Ag", "16e", 0.6261, 0.6261, 0.6261]], "relaxed_in": "r²SCAN", "starting_structure": "a calculated one from the Alexandria database"}, "values": {"mean_charges_e": {"Ca": 1.35, "La": 1.31, "Ag": -0.66}, "mean_basin_volumes_Å3": {"Ca": 15.0, "La": 25.1, "Ag": 24.1}}, "ground_state": {"method": "r²SCAN", "program": "our DFT code", "energy_above_hull_meV_per_atom": 76, "magnetic_order": "none"}, "notes_on_the_results": {"notes": ["The remaining notes are on the crystal's structure and ground state.", "The crystal lies 76 meV per atom above another structure of this formula, one from OQMD in space group Imm2."]}, "run_times": {"this_property": ["Our DFT code, r²SCAN single point with Bader charges (6 atoms, 9×9×9 k-mesh): 17 s on 4 vCPUs (Intel Xeon)."]}}